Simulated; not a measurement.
{"material": "Cu₂WS₄ on Bi₂Se₃", "family": "stacked monolayers of unlike semiconductors", "design": {"first": "Bi2Se3", "second": "Cu2WS4"}, "what": "The band offsets of one monolayer on another. The barrier for an electron is the second sheet's conduction edge less the first's, and for a hole the first's valence edge less the second's. Where a sheet's two faces are of different elements, the one named last faces the other sheet. A polar sheet's free structure may be given either way up. No sheet's stability was tested. Structures are Cartesian, in Å.", "method": "The programs are VASP 6.6.1 (our patched build r9) and our DFT code, both without spin polarisation. Each free sheet is relaxed in r²SCAN+rVV10 in VASP, within its structure type, after a rough relaxation in PBEsol. Its band edges against the vacuum are from HSE06 in VASP, plus a shift by spin–orbit coupling. Its r²SCAN edges, which are given for comparison, are also VASP's, without the coupling. For Bi₂Se₃, the spin–orbit shift is the difference between HSE06's bands with and without the coupling, in our DFT code. That sheet's bands are then interpolated onto a finer k-mesh, with the help of r²SCAN's bands with the coupling, also from our DFT code. For Cu₂WS₄, the spin–orbit shift is from r²SCAN in VASP. A slightly strained common cell gives the spacing, the binding and the dipole that joining makes, which is added to the offsets. The stack is relaxed in r²SCAN+rVV10 in VASP, with no dipole correction, and then in our DFT code, with a dipole correction, to forces of 0.03 eV/Å. Its binding and dipole are from single points in r²SCAN+rVV10 in our DFT code, with a dipole correction and without spin–orbit coupling. The common cell stands for a twisted or incommensurate stack, on which the spacing and binding depend. The sheets' mixing of states and screening of each other are left out, as are excitons, and an alloy is one ordered cell. The check against measurements used only VASP, with spin–orbit shifts from r²SCAN, so the steps in our DFT code are untested against measurement.", "check_against_measurements": {"summary": "No barrier for electrons was scored against a measurement in this family. Five between dichalcogenides of Mo, W or Pt were missed by 0.07 eV on average (Baranowski 2017, Li 2021, Catanzaro 2023, Zhao 2024, Zhang 2025). The one that was found for another sheet, from MoS₂ into BN, is converted from two measurements for holes that disagree (Xing 2020, Huberich 2026), and the calculation is 1.3 eV under their mean. The barrier for holes failed its check, mostly through doubtful measurements that it missed by up to 2.8 eV, as from WSe₂ into SnS₂ (Zribi 2019). It was 0.4 to 0.5 eV too small into BN from three dichalcogenides (Ulstrup 2019, Sushko 2020, Magorrian 2022), and 0.4 too large from MoSe₂ into PbI₂ (Xiao 2020). From WS₂ into GaS it is 0.97 eV, against 0.58 for stoichiometric GaS and 0.92 for a sulphur-poor film (Lu 2021). The least change below is a guess from those misses. No binding energy was checked.", "properties": {"barrier for electrons": {"bar": "unchecked", "least_change_taken_as_resolved": "0.6 eV"}}, "failed": {"barrier for holes": "an error in a change of 1.12 eV, against a bar of 0.35 and 1.07 for predicting no change, mostly through three doubtful measurements among nine"}}, "caution": "Some of these results are doubtful; see the notes after them.", "first": {"name": "Bi2Se3", "formula": "Bi2Se3", "structure_type": "five planes, like Bi₂Te₃", "edges_against_the_facing_vacuum_eV": {"r2SCAN": {"valence": -6.202, "conduction": -4.97}, "HSE06": {"valence": -6.421, "conduction": -4.964}, "HSE06_with_spin_orbit_shift": {"valence": -6.317, "conduction": -5.525}}, "edges_in_this_cell's_zone": ["0.41 Å⁻¹ from Γ", "Γ"], "gap_eV": 0.792, "least_direct_gap_eV": 1.094, "vacuum_rise_from_far_to_facing_side_eV": -0.0, "before_relaxing": {"symbols": ["Se", "Bi", "Se", "Bi", "Se"], "cell": [[4.23, 0.0, 0.0], [-2.115, 3.663287, 0.0], [0.0, 0.0, 19.64]], "positions": [[0.0, 0.0, 7.0], [0.0, 2.442192, 8.41], [2.115, 1.221096, 9.82], [0.0, 0.0, 11.23], [0.0, 2.442192, 12.64]]}, "relaxed": {"symbols": ["Se", "Bi", "Se", "Bi", "Se"], "cell": [[4.131116, 0.0, 0.0], [-2.065558, 3.577652, 0.0], [0.0, 0.0, 21.00581]], "positions": [[0.0, 0.0, 7.0], [0.0, 2.385101, 8.558279], [2.065558, 1.192551, 10.502905], [-0.0, 0.0, 12.447531], [0.0, 2.385101, 14.00581]]}}, "second": {"name": "Cu2WS4", "formula": "Cu2WS4", "structure_type": "tetrahedra that share edges", "edges_against_the_facing_vacuum_eV": {"r2SCAN": {"valence": -5.864, "conduction": -4.085}, "HSE06": {"valence": -6.38, "conduction": -3.859}, "HSE06_with_spin_orbit_shift": {"valence": -6.376, "conduction": -3.891}}, "edges_in_this_cell's_zone": ["0.82 Å⁻¹ from Γ", "0.06 Å⁻¹ from Γ"], "gap_eV": 2.485, "least_direct_gap_eV": 2.894, "vacuum_rise_from_far_to_facing_side_eV": 0.0, "before_relaxing": {"symbols": ["Cu", "S", "S", "W", "S", "S", "Cu"], "cell": [[5.444, 0.0, 0.0], [0.0, 5.444, 0.0], [0.0, 0.0, 16.394408]], "positions": [[2.722, 0.0, 8.197204], [1.296216, 1.296216, 7.0], [4.147784, 1.296216, 9.394408], [0.0, 0.0, 8.197204], [1.296216, 4.147784, 9.394408], [4.147784, 4.147784, 7.0], [0.0, 2.722, 8.197204]]}, "relaxed": {"symbols": ["Cu", "S", "S", "W", "S", "S", "Cu"], "cell": [[5.394878, 0.0, 0.0], [0.0, 5.394878, 0.0], [0.0, 0.0, 16.58232]], "positions": [[2.697439, 0.0, 8.29116], [1.288428, 1.288428, 7.0], [4.10645, 1.288428, 9.58232], [0.0, 0.0, 8.29116], [1.288428, 4.10645, 9.58232], [4.10645, 4.10645, 7.0], [0.0, 2.697439, 8.29116]]}}, "alignment": "type I, with both carriers lowest in Bi₂Se₃", "barriers_from_first_into_second_eV": {"electron": 1.608, "hole": 0.085}, "stack": {"principal_strains": [[0.0135, -0.0203], [0.0217, -0.013]], "spacing_A": 3.15, "rigid_binding_meV_per_A2": 12.71, "rise_of_second_sheet_by_the_dipole_eV": -0.026, "before_relaxing": {"symbols": ["Se", "Bi", "Se", "Bi", "Se", "Se", "Bi", "Se", "Bi", "Se", "Se", "Bi", "Se", "Bi", "Se", "Se", "Bi", "Se", "Bi", "Se", "Se", "Bi", "Se", "Bi", "Se", "Se", "Bi", "Se", "Bi", "Se", "Se", "Bi", "Se", "Bi", "Se", "Se", "Bi", "Se", "Bi", "Se", "Se", "Bi", "Se", "Bi", "Se", "Se", "Bi", "Se", "Bi", "Se", "Se", "Bi", "Se", "Bi", "Se", "Se", "Bi", "Se", "Bi", "Se", "Cu", "S", "S", "W", "S", "S", "Cu", "Cu", "S", "S", "W", "S", "S", "Cu", "Cu", "S", "S", "W", "S", "S", "Cu", "Cu", "S", "S", "W", "S", "S", "Cu", "Cu", "S", "S", "W", "S", "S", "Cu", "Cu", "S", "S", "W", "S", "S", "Cu"], "cell": [[12.229444, 0.0, 0.0], [-4.473129, 14.399297, 0.0], [0.0, 0.0, 26.92713]], "positions": [[5.817236, 10.799473, 7.0], [5.883344, 8.39959, 8.558279], [3.812049, 9.599531, 10.502905], [5.817236, 10.799473, 12.447531], [5.883344, 8.39959, 14.00581], [7.954639, 7.199649, 7.0], [8.020747, 4.799766, 8.558279], [5.949452, 5.999707, 10.502905], [7.954639, 7.199649, 12.447531], [8.020747, 4.799766, 14.00581], [10.092042, 3.599824, 7.0], [10.15815, 1.199942, 8.558279], [8.086855, 2.399883, 10.502905], [10.092042, 3.599824, 12.447531], [10.15815, 1.199942, 14.00581], [1.740755, 10.799473, 7.0], [1.806863, 8.39959, 8.558279], [-0.264432, 9.599531, 10.502905], [1.740755, 10.799473, 12.447531], [1.806863, 8.39959, 14.00581], [3.878157, 7.199649, 7.0], [3.944265, 4.799766, 8.558279], [1.872971, 5.999707, 10.502905], [3.878157, 7.199649, 12.447531], [3.944265, 4.799766, 14.00581], [6.01556, 3.599824, 7.0], [6.081668, 1.199942, 8.558279], [4.010373, 2.399883, 10.502905], [6.01556, 3.599824, 12.447531], [6.081668, 1.199942, 14.00581], [8.152963, 0.0, 7.0], [3.745941, 11.999415, 8.558279], [1.674647, 13.199355, 10.502905], [8.152963, 0.0, 12.447531], [3.745941, 11.999415, 14.00581], [-2.335727, 10.799473, 7.0], [-2.269619, 8.39959, 8.558279], [7.888531, 9.599531, 10.502905], [-2.335727, 10.799473, 12.447531], [-2.269619, 8.39959, 14.00581], [-0.198324, 7.199649, 7.0], [-0.132216, 4.799766, 8.558279], [10.025934, 5.999707, 10.502905], [-0.198324, 7.199649, 12.447531], [-0.132216, 4.799766, 14.00581], [1.939079, 3.599824, 7.0], [2.005187, 1.199942, 8.558279], [-0.066108, 2.399883, 10.502905], [1.939079, 3.599824, 12.447531], [2.005187, 1.199942, 14.00581], [4.076481, 0.0, 7.0], [-0.33054, 11.999415, 8.558279], [-2.401835, 13.199355, 10.502905], [4.076481, 0.0, 12.447531], [-0.33054, 11.999415, 14.00581], [0.0, 0.0, 7.0], [7.822423, 11.999415, 8.558279], [5.751128, 13.199355, 10.502905], [0.0, 0.0, 12.447531], [7.822423, 11.999415, 14.00581], [-0.633846, 9.769531, 18.63597], [1.19302, 10.449963, 19.92713], [-0.157488, 7.942799, 17.34481], [0.658874, 12.169414, 18.63597], [3.7118, 9.196381, 17.34481], [2.361292, 6.689217, 19.92713], [3.069875, 10.969473, 18.63597], [4.188157, 7.369649, 18.63597], [6.015023, 8.05008, 19.92713], [4.664515, 5.542916, 17.34481], [5.480877, 9.769531, 18.63597], [8.533803, 6.796498, 17.34481], [7.183295, 4.289334, 19.92713], [7.891878, 8.56959, 18.63597], [9.01016, 4.969766, 18.63597], [-1.392419, 5.650197, 19.92713], [9.486518, 3.143033, 17.34481], [-1.926565, 7.369649, 18.63597], [1.126361, 4.396615, 17.34481], [-0.224146, 1.889451, 19.92713], [0.484437, 6.169707, 18.63597], [1.602719, 2.569883, 18.63597], [3.429584, 3.250315, 19.92713], [2.079077, 0.74315, 17.34481], [2.895438, 4.969766, 18.63597], [5.948364, 1.996732, 17.34481], [0.124728, 13.888865, 19.92713], [5.30644, 3.769824, 18.63597], [6.424722, 0.17, 18.63597], [8.251587, 0.850432, 19.92713], [2.427951, 12.742565, 17.34481], [7.717441, 2.569883, 18.63597], [6.297238, 13.996147, 17.34481], [4.946731, 11.488982, 19.92713], [10.128443, 1.369941, 18.63597], [6.773596, 12.169414, 18.63597], [-3.628983, 12.849846, 19.92713], [7.249954, 10.342682, 17.34481], [0.31, 0.17, 18.63597], [-1.110203, 11.596264, 17.34481], [-2.460711, 9.0891, 19.92713], [-1.752128, 13.369356, 18.63597]]}, "relaxed": {"symbols": ["Se", "Bi", "Se", "Bi", "Se", "Se", "Bi", "Se", "Bi", "Se", "Se", "Bi", "Se", "Bi", "Se", "Se", "Bi", "Se", "Bi", "Se", "Se", "Bi", "Se", "Bi", "Se", "Se", "Bi", "Se", "Bi", "Se", "Se", "Bi", "Se", "Bi", "Se", "Se", "Bi", "Se", "Bi", "Se", "Se", "Bi", "Se", "Bi", "Se", "Se", "Bi", "Se", "Bi", "Se", "Se", "Bi", "Se", "Bi", "Se", "Se", "Bi", "Se", "Bi", "Se", "Cu", "S", "S", "W", "S", "S", "Cu", "Cu", "S", "S", "W", "S", "S", "Cu", "Cu", "S", "S", "W", "S", "S", "Cu", "Cu", "S", "S", "W", "S", "S", "Cu", "Cu", "S", "S", "W", "S", "S", "Cu", "Cu", "S", "S", "W", "S", "S", "Cu"], "cell": [[12.229444, 0.0, 0.0], [-4.473129, 14.399297, 0.0], [0.0, 0.0, 26.833663]], "positions": [[5.726878, 10.79589, 7.034556], [5.815767, 8.419196, 8.609524], [3.789252, 9.638305, 10.558381], [5.827376, 10.855276, 12.514504], [5.891258, 8.45936, 14.092398], [7.870628, 7.202531, 7.045586], [7.945989, 4.821076, 8.610059], [5.904111, 6.04279, 10.562299], [7.936027, 7.262611, 12.528359], [8.002862, 4.865034, 14.082412], [9.993323, 3.60452, 7.041869], [10.077795, 1.217393, 8.595266], [8.033445, 2.431917, 10.548938], [10.05695, 3.668792, 12.49916], [10.163906, 1.281808, 14.052637], [1.646386, 10.808644, 7.031399], [1.735661, 8.423374, 8.601228], [-0.297133, 9.651436, 10.555192], [1.747735, 10.863451, 12.490224], [1.811031, 8.480479, 14.072217], [3.7918, 7.215453, 7.039082], [3.865967, 4.827206, 8.59966], [1.820382, 6.06641, 10.548417], [3.862976, 7.261728, 12.506517], [3.917684, 4.854078, 14.041366], [5.920152, 3.612638, 7.039246], [6.001388, 1.222339, 8.587785], [3.952451, 2.453987, 10.536968], [5.992769, 3.65828, 12.488916], [6.092215, 1.250554, 14.030446], [8.048702, -0.001011, 7.029539], [3.674841, 12.015978, 8.591192], [1.639113, 13.234909, 10.543165], [8.153094, 0.054486, 12.479672], [3.784691, 12.063854, 14.062367], [-2.426322, 10.800162, 7.03556], [-2.340426, 8.419003, 8.611298], [7.858145, 9.634134, 10.555915], [-2.33885, 10.868879, 12.501646], [-2.272796, 8.499649, 14.087782], [-0.285218, 7.211935, 7.041974], [-0.212845, 4.823915, 8.606244], [9.979397, 6.048635, 10.55425], [-0.225278, 7.276289, 12.511976], [-0.155025, 4.888332, 14.058971], [1.841645, 3.615015, 7.038012], [1.919812, 1.224182, 8.591632], [-0.136861, 2.440892, 10.533131], [1.901638, 3.672589, 12.464551], [2.009152, 1.299045, 14.018527], [3.973461, 0.008475, 7.031432], [-0.407176, 12.019585, 8.592416], [-2.450665, 13.240513, 10.537393], [4.069961, 0.064027, 12.451669], [-0.299908, 12.095933, 14.036955], [-0.102802, -0.000214, 7.032796], [7.748743, 12.014826, 8.599534], [5.713189, 13.217043, 10.5442], [-0.013568, 0.066799, 12.484307], [7.850881, 12.099424, 14.073629], [-0.574672, 9.648621, 18.509564], [1.313164, 10.281883, 19.715613], [-0.182097, 7.848316, 17.12541], [0.685795, 12.065876, 18.53697], [3.858671, 9.168029, 17.110304], [2.375963, 6.736229, 19.717233], [3.122317, 10.917467, 18.38915], [4.253541, 7.369703, 18.495671], [6.067689, 8.044856, 19.780801], [4.784407, 5.482877, 17.307968], [5.560141, 9.755409, 18.441293], [8.579549, 6.731448, 17.198813], [7.307126, 4.206615, 19.849163], [7.954426, 8.5079, 18.524481], [9.054448, 4.870107, 18.468037], [-1.293552, 5.496199, 19.681572], [9.421593, 3.044062, 17.121096], [-1.880931, 7.261645, 18.456785], [1.336442, 4.336941, 17.169251], [-0.213965, 1.912835, 19.72802], [0.558198, 6.102655, 18.406657], [1.706443, 2.543714, 18.567571], [3.482732, 3.250857, 19.895792], [2.220344, 0.667605, 17.348893], [2.99576, 4.952687, 18.533187], [5.942645, 1.95048, 17.333995], [0.206933, 13.767262, 19.903334], [5.384196, 3.730172, 18.673852], [6.446472, 0.076624, 18.562721], [8.367911, 0.704469, 19.722079], [2.33343, 12.684509, 17.159895], [7.761418, 2.474252, 18.512542], [6.500313, 13.976005, 17.119757], [4.973711, 11.521801, 19.66433], [10.194307, 1.308817, 18.39745], [6.862573, 12.144878, 18.459539], [-3.628176, 12.807407, 19.855641], [7.335865, 10.281896, 17.191164], [0.397373, 0.143534, 18.520107], [-1.108784, 11.534189, 17.3229], [-2.393776, 8.975153, 19.790527], [-1.700574, 13.287501, 18.69147]]}}, "notes_on_the_results": {"warnings": ["One barrier is too near zero for this method to settle the type of alignment.", "Cu₂WS₄ isn't polar when free, but distorts in the stack. By our DFT code's single point on that sheet alone, the vacuum level then rises by 0.04 eV across it (5% of the smaller gap), from the first sheet's side to the second's. The dipole and the barriers leave that step out."]}, "run_times": ["HSE06 bands of a free sheet in our DFT code, on 12×12 k-points (5 atoms): 28 s on 16 vCPUs (Intel Xeon).", "HSE06 bands of a free sheet with spin–orbit coupling in our DFT code, on 12×12 k-points (5 atoms): 960 s on 16 vCPUs (Intel Xeon).", "r²SCAN bands of a free sheet with spin–orbit coupling in our DFT code, on 24×24 k-points (5 atoms): 79 s on 16 vCPUs (Intel Xeon).", "relaxation in r²SCAN+rVV10, in our DFT code (102 atoms): 179 s on 16 vCPUs (Intel Xeon).", "single point in r²SCAN+rVV10, in our DFT code, 3 runs (42 to 102 atoms): 31 to 218 s each on 16 vCPUs (Intel Xeon)."]}